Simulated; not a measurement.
{"formula": "Li3N", "space_group": "P6/mmm", "property": "an insulator's quasiparticle gap, as photoemission measures it", "method": {"name": "G₀W₀, starting from the crystal as relaxed in r²SCAN", "program": "dft", "settings": {"start": "HSE06"}, "as_run": ["G₀W₀ from HSE06, by the DFT code, on the structure that r²SCAN relaxed in the DFT code, with the screening's full dependence on frequency and without spin–orbit coupling or phonons."], "by_quantity": ["band gap, least direct gap: G₀W₀ from HSE06"], "in_general": "One step of many-body perturbation theory corrects a starting functional's band edges for screened exchange and correlation. Excitons, phonons and spin–orbit coupling, which usually lower absorption edges, are left out. Started from r²SCAN it averaged 0.1 eV above 24 simple solids' measured gaps, and started from HSE06 0.3, scattering by 0.2. From r²SCAN, shallow filled d levels left gaps too narrow, by 1.4 eV in CuCl and 0.5 in ZnO, probably partly because our basis is incomplete. The DFT code calculates the quasiparticle levels. Our own scripts extrapolate them in plane waves and k-points, interpolate the corrections onto the crystal's denser bands, and for heavy atoms may estimate spin–orbit coupling from its effect in r²SCAN."}, "notes": ["G₀W₀ from HSE06, by the DFT code, on the structure that r²SCAN relaxed in the DFT code, with the screening's full dependence on frequency and without spin–orbit coupling or phonons."], "values": {"band_gap_by_G₀W₀_from_HSE06_in_eV": 2.63, "least_direct_gap_by_G₀W₀_from_HSE06_in_eV": 2.89, "excess_of_the_least_direct_gap_over_the_band_gap_by_G₀W₀_from_HSE06_in_eV": 0.26}, "structure": {"cell": {"a": 3.61, "c": 3.856}, "sites": [["Li", "1a", 0, 0, 0], ["Li", "2d", "1/3", "2/3", 0.5], ["N", "1b", 0, 0, 0.5]], "relaxed_in": "r²SCAN", "starting_structure": "a measured one from the Crystallography Open Database"}, "notes_on_the_results": {"notes": ["Band gap by G₀W₀: 2.63 eV, indirect, from A to Γ. The least direct gap is 2.89 eV, at Γ.", "In HSE06, G₀W₀'s two edge states lie 2.00 eV apart. With bare exact exchange in place of HSE06's exchange and correlation they would lie 8.1 eV apart, so screening takes back 5.5 eV. The quasiparticles' weights Z are 0.73 at the top and 0.80 at the bottom.", "Convergence: 448 k-points, with the screening and the empty bands cut off at 100 eV, give an unconverged 2.20 eV. Extrapolating the mesh, from 216 and 448 points, changes that by −0.03 eV. Extrapolating the basis, by runs with harder PAW files and cutoffs of up to 600 eV on a coarser mesh, from r²SCAN, changes it by +0.46 eV. The numerical error is about ±0.06 eV, mostly from the basis."], "on_the_method": {"caveats": ["The numerical error is about ±0.06 eV, mostly from the basis."], "uncertainty_of_the_calculation": {"band gap": "0.06 eV"}}}, "run_times": {"this_calculation": ["G₀W₀@HSE06 quasiparticle energies with their ground state, 2 runs (4 atoms, 106 bands, 100 eV screening cutoff): 50 s (6×6×6 k-mesh) and 7.3 min (448 k-points) on 4 vCPUs (AMD EPYC).", "G₀W₀@r²SCAN quasiparticle energies with their ground state, 4 runs (4 atoms, 24 k-points): from 2 s (106 bands, 100 eV screening cutoff) to 6.7 min (1,459 bands, 600 eV screening cutoff) on 4 vCPUs (AMD EPYC), summing to 8.5 min.", "r²SCAN single point with band energies (4 atoms, 294 k-points, bands at 60 k-points): 2 s on 4 vCPUs (AMD EPYC).", "Together these used 67 vCPU-minutes."]}}